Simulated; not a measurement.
{"formula": "AgCu2PS4", "space_group": "I-42m", "property": "Raman spectrum", "method": {"name": "harmonic modes at Γ, from force constants, Born charges and Raman tensors by perturbation theory in r²SCAN, with Placzek's formula for a powder's areas at 532 nm and 300 K, off resonance", "program": "The DFT code, with our own scripts for the modes, their symmetries and their areas", "known_error": "In our tests on 40 insulators, half of 110 measured Raman lines were met within 1.4%, and nine in ten within 7%; the line of largest area was the one that is measured strongest in 8 of 10 crystals (whose spectra we took from memory), and no efficiency was set against a measured one."}, "notes": ["Strongest means of largest area. Widths aren't calculated, and a narrow line may stand taller.", "Only a few kinds of bond are examined in naming a mode's motion, so it may also stretch others.", "The remaining notes are on the crystal's structure and ground state.", "r²SCAN puts Cu's and Ag's filled d levels too high, so such a compound's gap is typically 0.6 to 1.1 eV too narrow, and can close."], "caution": "Some of these results are doubtful; see the notes after them.", "structure": {"cell": {"a": 5.503, "c": 9.73}, "sites": [["Ag", "2a", 0, 0, 0], ["Cu", "4d", 0, 0.5, 0.25], ["P", "2b", 0, 0, 0.5], ["S", "8i", 0.2139, 0.2139, 0.3722]], "relaxed_in": "r²SCAN", "starting_structure": "a calculated one from the Alexandria database"}, "values": {"lines_allowed_by_symmetry": 14, "strongest_line_cm-1": 381, "strongest_line_percent_of_area": 46, "strongest_line_efficiency_1e-9_per_cm_per_sr": 11000, "total_efficiency_1e-9_per_cm_per_sr": 24000, "lines": [{"frequency_cm-1": 35, "symmetry": "E", "area_percent_of_strongest": null, "kinetic_energy_and_motion": "Ag 48%, Cu 34%, S 17%"}, {"frequency_cm-1": 69, "symmetry": "B2", "area_percent_of_strongest": 2, "kinetic_energy_and_motion": "Ag 69%, Cu 18%"}, {"frequency_cm-1": 80, "symmetry": "B1", "area_percent_of_strongest": 3, "kinetic_energy_and_motion": "Cu 93%"}, {"frequency_cm-1": 113, "symmetry": "E", "area_percent_of_strongest": 1, "kinetic_energy_and_motion": "Cu 89%"}, {"frequency_cm-1": 162, "symmetry": "B2", "area_percent_of_strongest": 2, "kinetic_energy_and_motion": "Cu 50%, S 40%"}, {"frequency_cm-1": 164, "symmetry": "E", "area_percent_of_strongest": 2, "kinetic_energy_and_motion": "S 43%, Cu 23%, P 17%"}, {"frequency_cm-1": 241, "symmetry": "E", "area_percent_of_strongest": 1, "kinetic_energy_and_motion": "S 81%"}, {"frequency_cm-1": 272, "symmetry": "A1", "area_percent_of_strongest": 3, "kinetic_energy_and_motion": "S 100%"}, {"frequency_cm-1": 283, "symmetry": "B2", "area_percent_of_strongest": 10, "kinetic_energy_and_motion": "S 83%"}, {"frequency_cm-1": 290, "symmetry": "E", "area_percent_of_strongest": 78, "kinetic_energy_and_motion": "S 80%"}, {"frequency_cm-1": 305, "symmetry": "B1", "area_percent_of_strongest": 14, "kinetic_energy_and_motion": "S 93%"}, {"frequency_cm-1": 381, "symmetry": "A1", "area_percent_of_strongest": 100, "kinetic_energy_and_motion": "S 100%"}, {"frequency_cm-1": 473, "symmetry": "E", "area_percent_of_strongest": "<1", "kinetic_energy_and_motion": "P 60%, S 40%; stretches P–S"}, {"frequency_cm-1": 476, "symmetry": "B2", "area_percent_of_strongest": "<1", "kinetic_energy_and_motion": "P 62%, S 37%; stretches P–S"}], "optical_modes_by_where_symmetry_allows_them": {"Raman": "2A1 + 2B1", "Raman and infrared": "4B2 + 6E", "neither Raman nor infrared": "A2"}, "mean_electronic_permittivity": 8.01}, "ground_state": {"method": "r²SCAN", "program": "dft", "energy_above_hull_meV_per_atom": 0, "magnetic_order": "none"}, "notes_on_the_results": {"notes": ["Its lines under 50 cm⁻¹ aren't counted among the strongest, in the shares or in the efficiencies. They lie close to the laser's own line, and their areas go nearly as the inverse square of an unsure frequency. As calculated, and in percent of the strongest line above 50 cm⁻¹, the area is 6 at 35 cm⁻¹.", "The line at 290 cm⁻¹ is 78% as strong as the strongest, so the calculation's error could make them change places.", "In the vibration at 381 cm⁻¹, with the largest move of an atom taken as 0.1 Å, the first-order changes of length include +0.10 Å for P–S (2.08 Å long), −0.04 Å for Cu–S (2.30 Å long) and −0.04 Å for Ag–S (2.55 Å long).", "With a least direct gap of only 1.69 eV in r²SCAN, the Raman strengths are rough, and in our test a gap of 1.2 eV gave ZnO the wrong strongest line. They grow fast as a gap narrows, so any error in the gap shows in them, and a laser of 2.33 eV that is near the real gap, or above it, gives other strengths, by resonance.", "Polar modes are given at their transverse frequencies, with only the Raman area that is scattered within about 15 cm⁻¹ of those. Their longitudinal and oblique waves scatter at other frequencies, up to 506 cm⁻¹, and are left out of the lines, the total and the shares.", "A separate calculation of its harmonic spectrum, by frozen waves, found no imaginary mode at its own wavevectors."]}, "run_times": {"this_property": ["r²SCAN DFPT Γ-point phonons, permittivity and Born charges with their ground state (8 atoms, 5×5×5 k-mesh, further k-points of its own for the field's response): 34 s on 16 vCPUs (AMD EPYC).", "r²SCAN DFPT Raman tensors and χ⁽²⁾ with their ground state (8 atoms, 4×4×4 k-mesh, 7×7×7 k-mesh for the density and further k-points of its own for the field's response): 81 s on 16 vCPUs (AMD EPYC).", "Together these used 31 vCPU-minutes."]}}